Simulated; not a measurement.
{"series": "Competing phases: rutile TiO₂ with 3 M for Ti and 1 interstitial M in 16 formula units, in the lowest arrangement found, stress-free", "what_changes": "M", "about": "These values are gathered from the members' own records, and the series may have further members that aren't given here. A pair of members is compared in the methods that have both. The methods disagree on it if two put it in opposite orders, each by more than any stated margin, and it's otherwise too close to tell if one is within that margin. Signs are counted likewise. A percentage is null where the mean size is within the margin. Agreement between methods doesn't show that they're right.", "quantities": [{"quantity": "the anatase phase's energy over the rutile one's, in meV per formula unit", "methods_and_checks": ["DFT in VASP at 0 K, in small ordered cells, from structures that the learned potential PET-MAD proposed. Each functional has its own relaxations, but for HSE06, which is on the r²SCAN+rVV10 structures. Of the checks against measurements that bear on such cells, r²SCAN+rVV10 passed none and missed 1, as the members' records say. A doped cell is one arrangement in one shape of cell, either of which can decide the sign of a change. Every method here puts undoped anatase, brookite and α-PbO₂-type TiO₂ below rutile, though all three are measured to lie above it."], "members": [{"member": "B", "note": "As the cell repeats, its added B atoms form endless rows of sites under 4.7 Å apart, with the arrangement that is lowest in r²SCAN+rVV10 and PBEsol. The rutile cell ends in another form in the LDA than in r²SCAN+rVV10 and PBEsol, so their values are for different structures, in which some distances differ by about 0.8 Å or more, even at one volume. The rutile cell is partly rebuilt, since in the LDA its framework has 1 bond that the ideal phase lacks. ", "r²SCAN+rVV10": 60.5, "PBEsol": 9.4, "LDA": 48.4, "HSE06": -16.7}, {"member": "Ga", "note": "As the cell repeats, its added Ga atoms form endless rows of sites under 4.7 Å apart. ", "r²SCAN+rVV10": 48.1, "PBEsol": -2.6, "LDA": 20.1, "HSE06": -30.0}, {"member": "Sc", "note": "As the cell repeats, its added Sc atoms form endless rows of sites under 4.7 Å apart. ", "r²SCAN+rVV10": 22.5, "PBEsol": -27.0, "LDA": -13.6, "HSE06": -39.0}], "agreement": {"margin": 1.5, "all methods": {"on_each_member's_sign": {"agree": 0, "disagree": 3}, "on_each_pair's_order": {"agree": 3, "disagree": 0}}, "PBEsol against r²SCAN+rVV10": {"on_each_member's_sign": {"agree": 1, "disagree": 2}, "on_each_pair's_order": {"agree": 3, "disagree": 0}, "mean_difference": -50.4, "mean_absolute_difference_as_percent_of_the_mean_size": 115.4, "mean_absolute_difference_in_changes_between_members_as_percent_of_their_mean_size": 4.2}, "LDA against r²SCAN+rVV10": {"on_each_member's_sign": {"agree": 2, "disagree": 1}, "on_each_pair's_order": {"agree": 3, "disagree": 0}, "mean_difference": -25.4, "mean_absolute_difference_as_percent_of_the_mean_size": 58.1, "mean_absolute_difference_in_changes_between_members_as_percent_of_their_mean_size": 63.2}, "HSE06 against r²SCAN+rVV10": {"on_each_member's_sign": {"agree": 0, "disagree": 3}, "on_each_pair's_order": {"agree": 3, "disagree": 0}, "mean_difference": -72.3, "mean_absolute_difference_as_percent_of_the_mean_size": 165.4, "mean_absolute_difference_in_changes_between_members_as_percent_of_their_mean_size": 43.7}}}]}